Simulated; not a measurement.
{"property": "adsorption energy", "adsorbate": "MeNCH2", "adsorbate_name": "N-methylmethanimine", "adsorbate_formula": "C2H5N", "surface": "bare Cu(111)", "series": ["Adsorption of MeNCH2 on the metals, nitrides and oxides that meet in selective deposition, changing the surface"], "definition": "The energy of the slab with one adsorbate, less those of the relaxed clean slab and the free adsorbate, so that a negative one means binding. It has no zero-point, thermal or spin–orbit term.", "method": "Plane-wave PAW DFT, with a dipole correction and Gaussian smearing of 0.2 eV, extrapolated to none. r²SCAN+rVV10 relaxed the slabs at a cutoff of 570 eV with a shifted 2×2 mesh, and their energies are single points with a shifted 4×4 mesh. rev-vdW-DF2 and vdW-DF2 each relaxed the lowest structure and its references again, with no search of its own (so a looser form may be lower in it) and with the slab scaled to its own lattice, at 510 eV (570 for vdW-DF2). The free adsorbate is in a box, at Γ with 0.01 eV of smearing. The DFT code's cutoffs are the middle of a smooth edge, and its single points have its search for lower electronic states. The slab's runs have no spin.", "slab": "The slab was cut from the bulk crystal, with 4 atomic layers. The lowest 2 are held at the bulk's places. Its cell has 64 Cu, and one adsorbate on one side, which is 1.14 per nm².", "search": "The learned potential PET-MAD with D3 and another learned potential proposed poses from 240 starts and 48 further moves. DFT took a few steps in 6 trials, and went on to relax 4. The search was for the whole molecule, and didn't look for its reactions, whose products may lie much lower. Starts were put in contact, so a barrier may lie between the gas and a structure here.", "known_errors": "Against 16 measured energies of NH₃ and small organic molecules on Cu, Ag, Au and Pt, r²SCAN+rVV10 failed our check. It missed them by 0.22 eV on average (31% of their mean), always binding too strongly, and changes between like cases by 0.22 eV (42%). The other methods' errors in the energies were 11% in rev-vdW-DF2, 34% in vdW-DF2 and 55% in RPBE (4 cases). Against the RPA on its own structures, on Cu, Ru, Mo and TiN, r²SCAN+rVV10 bound molecules more strongly by 0.42 eV on average (44%, in 38 cases), and atoms and radicals by 0.45 eV (12%, in 17). rev-vdW-DF2 did so by 21% and 13%. In 70 random cases, two searches that were at least as thorough as this one differed by over 0.05 eV in five (by up to 1.2 eV, or about 50%), and in a sixth only one of them found a minimum with the molecule whole. So a lower structure is missed in a few per cent or more. In 25 cases, 1.3 to 2 times the area moved the energy by 0.02 eV on average (1%), and 0.19 at most. On ten metallic faces two more held layers moved CO's and O's energies by 0.06 eV on average (2%), and by 0.13 at most.", "adsorption_energy_eV": {"r²SCAN+rVV10": -0.96, "rev-vdW-DF2": -0.78, "vdW-DF2": -0.57}, "agreement": "The 3 functionals agree on the sign. They span 0.39 eV, or 41% of r²SCAN+rVV10's value.", "log10_of_the_desorption_rate_per_s": {"about": "Only an estimate, which takes the binding energy for the barrier. Its prefactor of 1e16 per second is assumed, and could be off by two or three powers of ten. Each 0.1 eV of error in the energy is about another, and r²SCAN+rVV10 mostly binds too strongly, so the true rate is probably higher, and may lie outside the range. A reaction may come first.", "150 °C": {"r²SCAN+rVV10": 5, "range_over_the_functionals": [5, 9]}, "300 °C": {"r²SCAN+rVV10": 8, "range_over_the_functionals": [8, 11]}}, "in_r²SCAN+rVV10": {"geometry": {"about": "A bond here is a distance within 0.4 Å of the sum of two covalent radii, or 0.3 Å with H.", "binding": "Its N is bonded to 1 Cu of the surface.", "bonds_to_the_surface": {"adsorbate N (which had bonds to 2 C) to surface Cu": {"ang": [2.04], "bond_index_ICOBI": [0.2]}}, "height_of_its_lowest_N_over_the_outermost_Cu_ang": 2.23, "its_most_changed_bonds_free_and_adsorbed_ang": {"C–N": [[1.445, 1.457], [1.26, 1.27]], "C–H": [[1.1, 1.092], [1.099, 1.094], [1.092, 1.094], [1.092, 1.093]]}, "angles_free_and_adsorbed_deg": {"at its bonded N": [[117.7], [118.0]]}, "largest_move_in_the_slab_but_for_H_ang": {"Cu": 0.19}, "shortest_distance_to_its_periodic_images_ang": 6.34}, "parts_of_the_energy_eV": {"straining_the_slab": 0.1, "straining_the_adsorbate": 0.01, "between_its_periodic_images_without_the_slab": 0.0, "joining_the_two_in_those_shapes": -1.07}, "rVV10's_term_within_the_whole_eV": -0.29, "bader_charges_e": {"net_on_the_adsorbate's_atoms": 0.04, "at_its_closest_bonds_before_and_after": {"adsorbate N (which had bonds to 2 C)": [-1.2, -1.25], "surface Cu": [-0.03, 0.18]}}, "dipole_of_the_free_adsorbate_debye": 1.47, "work_function_clean_and_covered_eV": [4.93, 3.63], "d_band_centre_of_the_clean_site_from_the_fermi_level_eV": {"Cu": -2.61}, "structure": {"about": "In Å, from the slab's nearest atom, with z along the outward normal.", "cell_ang": [[10.07, 0.0, 0.0], [-5.035, 8.721, 0.0], [0.0, 0.0, 27.0]], "adsorbate": ["C -0.01 1.25 2.74", "N -0.02 -0.03 2.04", "C -0.06 -1.09 2.74", "H 0.88 1.81 2.43", "H -0.88 1.83 2.43", "H -0.01 1.12 3.83", "H -0.09 -1.05 3.83", "H -0.08 -2.06 2.24"], "nearest_atoms_of_the_slab": ["Cu 0.00 0.00 0.00", "Cu -1.27 2.21 -0.22", "Cu 1.27 2.21 -0.22", "Cu -1.28 -2.20 -0.22", "Cu 1.28 -2.20 -0.22", "Cu 0.00 -4.36 -0.19", "Cu -2.54 0.00 -0.20", "Cu 2.54 0.00 -0.20", "Cu 0.00 4.37 -0.19", "Cu -3.78 2.18 -0.19"]}}, "as_the_other_functionals_relaxed_it": {"rev-vdW-DF2": {"lattice_longer_by_percent": 1.3, "bond_from_its_N_to_Cu_ang": 2.07}, "vdW-DF2": {"lattice_longer_by_percent": 5.4, "bond_from_its_N_to_Cu_ang": 2.19}}, "orbital_levels_from_the_vacuum_eV": {"about": "An empty level within 1.2 eV of the vacuum is left out.", "r²SCAN+rVV10": {"free_adsorbate": {"highest_filled": -6.2, "lowest_empty": -1.25}}}, "runs_below": "They are those on the slab with its adsorbate, and any that ran out of memory. The references' had like inputs, and are left out with their warnings. The first steps were stopped after six on purpose, which the DFT code can call a failure.", "run_times": ["relaxations with a learned potential, and not DFT (72 atoms): 29 s on one shared H100.", "search for poses with the learned potential PET-MAD-S 1.6.0 and D3 (72 atoms): 926 s on 16 vCPUs (AMD EPYC).", "r²SCAN+rVV10 first steps from several poses in the DFT code, 2 runs (72 atoms): 553 to 2,214 s each on 8 vCPUs (AMD EPYC).", "r²SCAN+rVV10 relaxation, 4 runs (72 atoms): 134 to 1,043 s each on 8 vCPUs (AMD EPYC).", "r²SCAN+rVV10 single point (72 atoms): 939 s on 16 vCPUs (Intel Xeon).", "rev-vdW-DF2 relaxation (72 atoms): 641 s on 8 vCPUs (AMD EPYC).", "rev-vdW-DF2 single point (72 atoms): 106 s on 16 vCPUs (AMD EPYC).", "vdW-DF2 relaxation (72 atoms): 268 s on 8 vCPUs (AMD EPYC).", "vdW-DF2 single point (72 atoms): 156 s on 16 vCPUs (AMD EPYC)."]}